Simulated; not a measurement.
{"formula": "Rb2CdCl4", "space_group": "I4/mmm", "property": "large polarons", "method": {"name": "r²SCAN+rVV10, by Fröhlich's model and Feynman's solution of it, from the band masses, the Born charges and the vibrations at Γ, with the response to a field in r²SCAN", "program": "dft", "known_error": "In our tests on six simple semiconductors and halides, the electrons' coupling lay within 20% of the value that follows from measurements in five (listed by Devreese, arXiv:cond-mat/0004497) and was half of it in CuCl (whose measured phonon we took from memory), and holes, edges of d or f bands and compounds of Pb, Bi or Po weren't tested."}, "notes": ["Masses are in electron masses, at the polar phonons' energy from each band edge, and α is the Fröhlich coupling. The model leaves out short-range forces, which can trap a carrier whatever its α.", "Here k is in the reciprocal vectors of the cell that is given.", "The remaining notes are on the crystal's structure and ground state.", "The gap of a halide in r²SCAN+rVV10 is typically 25 to 35% too narrow, by our tests."], "caution": "The crystal's structure or ground state is in some doubt; see the notes after the results.", "values": {"electron_frohlich_coupling": 5.06, "electron_polaron_binding_meV": 101, "electron_polaron_mass_m_e": 2.1, "hole_frohlich_coupling": 7.0, "hole_polaron_binding_meV": null, "hole_polaron_mass_m_e": null, "mean_longitudinal_polar_phonon_meV": 18}, "structure": {"cell": {"a": 5.17, "c": 16.116}, "sites": [["Rb", "4e", 0, 0, 0.3605], ["Cd", "2a", 0, 0, 0], ["Cl", "4c", 0, 0.5, 0], ["Cl", "4e", 0, 0, 0.1613]], "relaxed_in": "r²SCAN+rVV10", "starting_structure": "a calculated one from the Materials Project"}, "ground_state": {"method": "r²SCAN+rVV10", "program": "dft", "energy_above_hull_meV_per_atom": 16, "magnetic_order": "none"}, "notes_on_the_results": {"notes": ["ε∞ is 2.67 and ε₀ is 9.04, and 1/ε∞ − 1/ε₀, as a mean over directions, is 0.259. The longitudinal polar modes that screen most lie between 7 and 36 meV. One mean stands for them only roughly.", "Electrons, at Γ: the conductivity mass is 0.49, and α uses ⟨√m⟩² = 0.50. Summed over the polar modes, α is 5.06, and with a mean phonon of 19 meV the length √(ħ/2mω) is 20.3 Å. The polaron is bound by 101 meV, and its mass is 2.1.", "Holes, at the zone-boundary point k = (0.5, 0.5, 0): the conductivity mass is 0.75, and α uses ⟨√m⟩² = 1.0. Summed over the polar modes, α is 7.00, and with a mean phonon of 19 meV the length √(ħ/2mω) is 14.0 Å. The polaron is bound by 153 meV, and its mass is 30. With the band's anisotropy, the coupling adds to the polaron's mass, to first order, as α = 9.66 would in a round band. By direction and band, the masses run from about 0.47 to 9.5 or more, so one mass stands for them only roughly. The polaron's binding and mass count as no value, since so strongly coupled a carrier may well trap itself and hop, which a large polaron's model doesn't describe. The conductivity mass and the polaron's mass are unsure, since they depend on how the band is interpolated and averaged between the calculated directions. Another valley at a point near k = (0.55, 0.02, 0), 0.08 eV further from the gap, is left out.", "Each band within 0.12 eV of an edge is calculated out to 0.4 Å⁻¹ from it, and interpolated smoothly between the calculated directions. The conductivity mass is from the carriers' mean squared speed in those bands, by Boltzmann's weights. Their kT is set to two fifths of the phonons' energy, so that a parabolic band's current would be carried at that energy.", "For the coupling and the range of masses, a band is taken as a parabola in each direction, which understates α and the polaron's mass where it flattens further out. Where it doesn't reach the phonons' energy, the parabola is fitted where it comes nearest to that, and is rough. In the coupling, a split-off band counts by its Boltzmann factor at 300 K, or is left out if it's over 0.04 eV away and flat in some direction. A polaron's mass is the conductivity mass times the factor that Feynman's whole solution gives for the ellipsoid that best fits its band.", "The remaining notes are on the crystal's structure and ground state.", "Learned potentials relaxed some other structures of this formula and put them higher, and DFT didn't calculate them, so one may still be lower."]}, "run_times": {"this_property": ["r²SCAN+rVV10 finite-difference Γ-point phonons with their ground state (7 atoms, 75 k-points): 20 s on 16 vCPUs (AMD EPYC).", "r²SCAN DFPT permittivity and Born charges with their ground state (7 atoms, 75 k-points, further k-points of its own for the field's response): 25 s on 4 vCPUs (AMD EPYC).", "r²SCAN+rVV10 single point with band energies, 5 runs (7 atoms, 75 k-points): from 7 s (bands at 26 k-points) to 12 s (bands at 49 k-points) on 4 vCPUs (AMD EPYC), summing to 47 s.", "r²SCAN+rVV10 single point with band energies, 2 runs (7 atoms, 75 k-points, bands at 15 k-points): 26 to 34 s each on 4 vCPUs (Intel Xeon).", "Together these used 14 vCPU-minutes."]}}